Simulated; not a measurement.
{"formula": "HgAsP", "space_group": "R3m", "property": "barrier to an ion's migration", "of": {"ion": "P", "charge": -3, "mechanism": "vacancy", "path": "the easiest"}, "method": {"name": "r²SCAN+rVV10 in a supercell, on paths from nudged elastic bands in the learned potential PET-OMat", "program": "The DFT code, with UPET 0.3.1 and ASE 3.30 for the paths", "known_error": "Ions with a charge of over 2, whose supercells err more, weren't tested against measurements, but plain r²SCAN missed 15 measured barriers of other vacancies by 0.12 eV on average."}, "notes": ["Within one search, any second potential only recalculates the energies, with no atom moved, and its figures aren't given here.", "The values leave out spin–orbit coupling.", "The remaining notes are on the crystal's structure and ground state.", "Without spin–orbit coupling, a narrow gap in r²SCAN+rVV10 of a compound of Sb, Te, Hg or Tl can be too wide as well as too narrow."], "caution": "Some of these results are doubtful; see the notes after them.", "structure": {"cell": {"a": 3.414, "c": 22.035}, "sites": [["Hg", "3a", 0, 0, 0], ["As", "3a", 0, 0, 0.4755], ["P", "3a", 0, 0, 0.2016]], "relaxed_in": "r²SCAN+rVV10", "starting_structure": "a calculated one from the Alexandria database"}, "values": {"barrier_eV": null}, "ground_state": {"method": "r²SCAN+rVV10", "program": "dft", "energy_above_hull_meV_per_atom": 62, "magnetic_order": "none"}, "notes_on_the_results": {"notes": ["No barrier is given, since with the charge of P as a simple ion, the vacancy's supercell has an empty level that is no higher than the top of the crystal's valence band, so the vacancy wouldn't keep that charge in r²SCAN+rVV10.", "The search ran in the learned potential PET-OMat, in a supercell of 48 atoms that repeats every 10.8 Å, with the crystal's lattice held. The vacancy is made by removing P³⁻, against a uniform background charge. P has covalent bonds here, so a real vacancy may take a lower charge.", "Energies are counted from the vacancy's lowest form, and the potential's values, in the same supercell, are in brackets. Those values and all of the potential's other figures below come from structures that the potential relaxed and DFT didn't. The hop calculated in r²SCAN+rVV10 is one of 3.41 Å along a, with its saddle at 0.22 eV (0.92).", "The potential's own energies, on structures that it relaxed and DFT didn't, give 0.92 eV in this supercell. Taken as they stand, DFT's give a path in the ab plane at 0.22 eV. That figure fails a check, so it may be far off, and doesn't count as a value."]}, "run_times": {"this_property": ["The learned potential PET-MAD, relaxations and nudged elastic bands for a vacancy's hops, then single points of the smaller cell in PET-OMat (47 atoms, minima and saddles relaxed again with 191 atoms): 40 min on 16 vCPUs (AMD EPYC).", "The learned potential PET-OMat, relaxations and nudged elastic bands for a vacancy's hops, then single points of the smaller cell in PET-MAD (47 atoms, at least 1 path, minima and saddles relaxed again with 191 atoms): 7.6 min on 16 vCPUs (AMD EPYC).", "The learned potential PET-OMat, finite-difference Hessian to precondition DFT's steps, 2 runs (47 atoms): 19 to 25 s each on 4 vCPUs (Intel Xeon).", "r²SCAN+rVV10 single point, 2 runs (47 atoms, 4 k-points, charged cell): 21 to 23 s each on 4 vCPUs (Intel Xeon).", "r²SCAN+rVV10 single point, 11 runs (47 atoms, 4 k-points, charged cell): 8 to 28 s each on 16 vCPUs, summing to 2.9 min.", "Together these used 14 vCPU-hours."]}}